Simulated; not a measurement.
{"material": "amorphous SiO₂/largely crystalline HfO₂ with an oxide layer of 75% Ti and 25% Hg", "family": "dipole layers between amorphous silica and largely crystalline hafnia", "design": {"dopant": "Ti", "codopant": "Hg", "share": 25}, "added_cations_1e14_per_cm2": {"Hg": 1.81, "Ti": 5.44}, "method": "Learned potentials made this structure. NEP89 quenched the two films, and PET-MAD relaxed them, and then, with every mass set to 25 u, melted the middle of the stack at 5000 K, held it at 3200 K for 4.5 ps, cooled it to 1400 K in 9 ps and then to 100 K, and relaxed it. r²SCAN at 500 eV (PAW, Γ point, dipole correction) then relaxed it for up to 12 steps, towards 0.12 eV/Å. Atoms tagged 0 stayed where the potentials put them, and those tagged 2 moved as one body. The undoped stacks' and crystalline oxides' values were calculated beforehand in the DFT code, with the same PAW files. A threshold shift is the vacuum step of a blank, which is the same stack with a layer of HfO₂, less this stack's.", "check_against_measurements": "This method missed its check: for six elements, differences between mean shifts were 0.32 V off, where 0.25 was allowed and predicting no change gives 0.44. That supports a large change's direction, and not its size. The other quantities are unchecked. No measured shift was compared for Hg. Measured with Ti alone, in other stacks: about +0.25 V for 1 nm of its oxide (Maeng et al., Applied Physics Letters 96, 082905, 2010).", "limits": "There is no silicon channel, gate metal or fixed charge, and the layer was put at the interface by hand. The potentials have no explicit long-range electrostatics. PET-MAD's energies favour large dipoles more than r²SCAN's do, so it probably exaggerates differences between layers. The slab's free faces can set its gap. The melt's height is fixed by an assumed volume for each oxide, which the added thickness mostly repeats.", "note": "This is one small glass. Its step scatters from glass to glass by 0.6 to 1.2 V, depending on the layer, so only the mean of many is a prediction. A state's shares are as the DFT code divides it among the atoms, and another division would give other shares.", "zero_of_the_shifts": "The blank only adds HfO₂ to HfO₂, which should shift nothing, yet its vacuum step lies 0.26 ± 0.05 V from that of the stack with no layer, for an unknown cause. So the zero of these shifts is unsure by about that much, and those from the blank were mostly more negative than the measured ones.", "threshold_shift_of_all_cells_V": {"mean": -0.39, "standard_error": 0.068, "cells": 112, "mean_from_the_stack_with_no_layer": -0.12}, "r2SCAN": {"vacuum_step_hafnia_less_silica_eV": -0.239, "slab_gap_eV": 1.926, "highest_filled_state_shares": {"O": 0.94, "Si": 0.0, "Hf": 0.06, "Hg": 0.0, "Ti": 0.0}, "lowest_empty_state_shares": {"O": 0.44, "Si": 0.01, "Hf": 0.03, "Hg": 0.42, "Ti": 0.1}, "threshold_shift_V": -1.4, "largest_force_left_eV_per_angstrom": 1.19, "dopants": {"Hg": {"effective_coordination_number": 2.43, "oxygen_bond_angstrom": 2.083, "share_of_its_oxygens_on_Si": 0.2, "share_of_its_oxygens_on_Hf": 0.6}, "Ti": {"effective_coordination_number": 4.07, "oxygen_bond_angstrom": 1.842, "share_of_its_oxygens_on_Si": 0.29, "share_of_its_oxygens_on_Hf": 0.43}}, "Si_O_Si_bridges": 42, "oxygens_on_one_Si": 12, "O_O_bonds": 0}, "HSE06_on_that_structure": {"vacuum_step_hafnia_less_silica_eV": -0.225, "slab_gap_eV": 3.008}, "structure_from_the_learned_potentials": {"cell_angstrom": [10.5, 10.5, 29.0], "elements": "O O Si O Si O Si O O O O Si O Si O O Si O O O O O O Si O O O O Si O O O Si Si Si O O Si O O Si O Si O O Si Si O O Si O Si Si O Si Si O O O O O O O O O O O Si O O Si Si O O Hf Hf O O O Hf Hf O O O O Hf Hf O Hf O Hf Hf O O O O O O O Hf Hf O O O O O O O O O Hf Hf O O O Hf Hf O O Hf O Hf O O O O Hf O Hf Hf O Hf Hf O O O O O Hf O Hf O O O O O Hg O O O Ti Ti Hg O O O O Ti O O Ti Ti O O Ti O", "tags": "0000110011101101010100000011000010000101101100111010111101000110010010101112212211121221222121112122111121111221121212222122211122211222121212211111111111111111111111", "positions_angstrom": [[2.664, 7.051, 7.558], [5.564, 3.476, 8.029], [6.219, 0.589, 7.059], [2.446, 10.055, 8.969], [5.704, 3.263, 11.428], [8.642, 9.958, 12.249], [6.163, 3.412, 6.528], [1.375, 8.033, 5.525], [2.753, 6.377, 16.605], [7.464, 6.737, 10.395], [0.502, 0.54, 16.067], [8.824, 4.387, 7.347], [5.884, 9.269, 12.802], [7.101, 1.217, 15.162], [7.292, 1.156, 8.171], [9.876, 9.366, 10.135], [5.41, 6.345, 6.035], [3.945, 7.535, 9.648], [6.736, 7.254, 5.726], [8.932, 1.251, 10.224], [0.376, 8.959, 7.776], [8.032, 5.595, 8.027], [9.531, 3.603, 8.587], [0.558, 3.048, 8.609], [3.46, 4.846, 8.607], [6.916, 9.828, 6.325], [5.034, 2.384, 12.579], [6.649, 0.178, 10.796], [0.179, 8.973, 6.178], [4.008, 6.889, 5.341], [3.392, 2.081, 8.629], [5.607, 4.732, 5.711], [10.011, 1.836, 16.246], [7.649, 8.38, 6.517], [3.836, 6.4, 8.485], [9.908, 4.815, 6.206], [5.872, 1.86, 6.062], [9.635, 0.099, 11.12], [5.21, 6.528, 7.634], [2.456, 2.357, 12.332], [0.975, 2.363, 11.702], [7.77, 8.082, 8.127], [2.901, 8.77, 10.027], [9.85, 6.938, 9.215], [9.162, 8.438, 5.879], [3.307, 0.58, 8.007], [8.244, 6.833, 9.009], [0.475, 0.795, 11.67], [8.042, 4.684, 14.712], [0.934, 4.253, 6.101], [6.524, 4.486, 12.068], [4.21, 3.451, 8.893], [7.373, 1.278, 9.816], [10.491, 3.217, 12.64], [0.174, 8.323, 9.239], [7.034, 10.319, 12.378], [0.987, 2.714, 5.479], [4.474, 3.668, 10.466], [1.383, 4.032, 7.63], [1.86, 5.415, 5.467], [4.829, 0.07, 7.755], [1.044, 2.942, 10.149], [6.762, 2.65, 10.365], [2.594, 0.757, 6.552], [7.766, 3.491, 6.547], [8.689, 1.606, 15.378], [0.278, 0.039, 5.672], [2.464, 6.873, 5.938], [3.359, 9.264, 11.472], [0.528, 1.597, 7.861], [3.654, 2.072, 13.407], [1.073, 1.298, 6.331], [7.615, 6.592, 19.509], [0.348, 5.104, 18.112], [9.256, 5.405, 19.494], [2.465, 8.754, 23.238], [0.994, 8.757, 21.845], [4.793, 1.673, 17.704], [8.965, 8.765, 21.637], [2.467, 1.752, 23.238], [8.519, 8.764, 19.576], [7.427, 1.815, 17.955], [6.509, 7.292, 15.99], [1.319, 0.005, 23.659], [1.034, 9.0, 13.591], [2.466, 5.25, 23.236], [10.382, 3.503, 22.122], [5.578, 4.838, 17.523], [7.719, 5.256, 23.222], [3.764, 7.003, 23.608], [5.129, 7.004, 22.132], [3.723, 2.071, 19.417], [3.763, 0.003, 23.613], [7.746, 3.958, 19.443], [2.287, 3.334, 20.074], [7.568, 0.124, 19.809], [8.966, 1.754, 21.64], [0.991, 8.518, 16.537], [0.998, 5.253, 21.839], [5.127, 0.004, 22.135], [6.059, 5.191, 19.346], [6.849, 6.818, 13.334], [4.737, 10.474, 19.766], [9.11, 6.857, 17.048], [3.711, 8.758, 21.652], [9.395, 5.749, 12.461], [10.072, 7.182, 20.031], [5.1, 3.489, 20.035], [4.373, 8.417, 17.445], [6.241, 8.755, 21.839], [5.13, 3.503, 22.132], [0.745, 6.495, 16.699], [10.136, 3.457, 20.01], [6.243, 1.752, 21.846], [9.386, 9.323, 17.85], [10.384, 7.004, 22.121], [3.946, 8.601, 19.38], [9.016, 7.008, 23.59], [6.573, 0.002, 23.657], [7.718, 8.756, 23.224], [8.969, 5.256, 21.637], [6.284, 0.269, 18.08], [1.319, 3.504, 23.659], [9.014, 0.007, 23.6], [3.715, 1.751, 21.652], [9.038, 8.847, 15.117], [1.22, 3.248, 18.507], [1.986, 1.167, 18.613], [7.721, 1.753, 23.228], [10.381, 0.007, 22.125], [3.763, 3.5, 23.608], [9.893, 4.308, 14.204], [8.61, 1.961, 19.48], [6.243, 5.256, 21.838], [6.574, 3.508, 23.653], [1.321, 7.002, 23.653], [4.925, 6.927, 19.983], [9.014, 3.506, 23.593], [0.798, 10.087, 18.308], [3.715, 5.25, 21.652], [4.618, 3.379, 16.39], [0.997, 1.755, 21.843], [6.575, 7.006, 23.652], [6.149, 2.462, 15.464], [1.496, 7.965, 10.078], [10.182, 10.449, 19.975], [0.098, 7.384, 12.831], [6.777, 10.408, 16.088], [4.918, 5.378, 15.114], [2.992, 3.441, 17.617], [8.059, 8.263, 16.652], [6.623, 5.846, 14.903], [2.718, 5.714, 12.531], [7.049, 0.923, 13.548], [3.492, 2.915, 14.742], [2.036, 8.791, 19.092], [3.89, 8.1, 14.537], [4.102, 9.31, 13.182], [0.402, 5.855, 14.889], [6.99, 8.762, 18.173], [0.22, 9.414, 15.155], [4.27, 7.182, 16.081], [3.717, 0.463, 13.739], [0.156, 3.213, 15.732], [7.604, 5.931, 12.033], [10.022, 1.94, 17.893]]}, "structure_after_r2SCAN": {"cell_angstrom": [10.5, 10.5, 29.0], "elements": "O O Si O Si O Si O O O O Si O Si O O Si O O O O O O Si O O O O Si O O O Si Si Si O O Si O O Si O Si O O Si Si O O Si O Si Si O Si Si O O O O O O O O O O O Si O O Si Si O O Hf Hf O O O Hf Hf O O O O Hf Hf O Hf O Hf Hf O O O O O O O Hf Hf O O O O O O O O O Hf Hf O O O Hf Hf O O Hf O Hf O O O O Hf O Hf Hf O Hf Hf O O O O O Hf O Hf O O O O O Hg O O O Ti Ti Hg O O O O Ti O O Ti Ti O O Ti O", "tags": "0000110011101101010100000011000010000101101100111010111101000110010010101112212211121221222121112122111121111221121212222122211122211222121212211111111111111111111111", "positions_angstrom": [[2.664, 7.051, 7.558], [5.564, 3.476, 8.029], [6.219, 0.589, 7.059], [2.446, 10.055, 8.969], [5.79, 3.266, 11.374], [8.703, 9.945, 12.162], [6.163, 3.412, 6.528], [1.375, 8.033, 5.525], [3.068, 6.875, 16.626], [7.446, 6.743, 10.412], [0.62, 0.808, 15.621], [8.824, 4.387, 7.347], [6.006, 9.545, 12.904], [7.368, 1.66, 14.819], [7.292, 1.156, 8.171], [9.986, 9.421, 10.113], [5.41, 6.345, 6.035], [3.958, 7.531, 9.65], [6.736, 7.254, 5.726], [9.008, 1.289, 10.182], [0.376, 8.959, 7.776], [8.032, 5.595, 8.027], [9.531, 3.603, 8.587], [0.558, 3.048, 8.609], [3.46, 4.846, 8.607], [6.916, 9.828, 6.325], [5.101, 2.248, 12.406], [6.708, 0.245, 10.726], [0.179, 8.973, 6.178], [4.008, 6.889, 5.341], [3.392, 2.081, 8.629], [5.607, 4.732, 5.711], [10.235, 2.114, 15.97], [7.649, 8.38, 6.517], [3.836, 6.4, 8.485], [9.908, 4.815, 6.206], [5.872, 1.86, 6.062], [9.71, 0.144, 11.077], [5.21, 6.528, 7.634], [2.478, 2.5, 12.253], [0.991, 2.43, 11.666], [7.77, 8.082, 8.127], [2.924, 8.774, 9.994], [9.835, 6.956, 9.279], [9.162, 8.438, 5.879], [3.307, 0.58, 8.007], [8.233, 6.833, 9.018], [0.504, 0.869, 11.703], [8.275, 5.037, 14.838], [0.934, 4.253, 6.101], [6.504, 4.471, 12.157], [4.21, 3.451, 8.893], [7.448, 1.348, 9.773], [10.521, 3.299, 12.61], [0.206, 8.314, 9.23], [7.155, 10.491, 12.293], [0.987, 2.714, 5.479], [4.544, 3.684, 10.448], [1.383, 4.032, 7.63], [1.86, 5.415, 5.467], [4.829, 0.07, 7.755], [1.057, 2.991, 10.135], [6.901, 2.748, 10.328], [2.594, 0.757, 6.552], [7.766, 3.491, 6.547], [8.937, 2.227, 15.01], [0.278, 0.039, 5.672], [2.464, 6.873, 5.938], [3.464, 9.313, 11.394], [0.528, 1.597, 7.861], [3.712, 2.161, 13.235], [1.073, 1.298, 6.331], [7.837, 6.91, 19.107], [0.665, 5.436, 17.826], [9.493, 5.743, 19.13], [2.705, 9.066, 22.853], [1.234, 9.07, 21.459], [4.95, 1.903, 17.356], [9.205, 9.078, 21.252], [2.707, 2.065, 22.852], [8.773, 9.102, 19.244], [7.541, 2.221, 17.617], [6.568, 7.524, 15.882], [1.559, 0.318, 23.274], [1.061, 9.084, 13.216], [2.706, 5.563, 22.85], [10.623, 3.816, 21.737], [6.015, 5.115, 17.034], [7.96, 5.568, 22.837], [4.004, 7.315, 23.223], [5.369, 7.317, 21.747], [3.922, 2.351, 19.127], [4.003, 0.316, 23.228], [7.94, 4.306, 19.137], [2.474, 3.6, 19.696], [7.822, 0.468, 19.406], [9.206, 2.067, 21.255], [1.206, 8.817, 16.133], [1.238, 5.565, 21.454], [5.367, 0.317, 21.75], [6.306, 5.526, 18.968], [6.891, 6.849, 13.373], [4.975, 10.8, 19.438], [9.37, 7.055, 16.713], [3.951, 9.071, 21.267], [9.409, 5.792, 12.451], [10.306, 7.506, 19.613], [5.305, 3.811, 19.593], [4.656, 9.128, 17.088], [6.481, 9.068, 21.454], [5.37, 3.816, 21.747], [0.981, 6.861, 16.505], [10.324, 3.762, 19.585], [6.483, 2.065, 21.46], [9.621, 9.554, 17.448], [10.624, 7.317, 21.736], [4.138, 8.95, 19.105], [9.256, 7.32, 23.205], [6.813, 0.315, 23.272], [7.958, 9.068, 22.839], [9.209, 5.569, 21.252], [6.51, 0.576, 17.735], [1.559, 3.817, 23.274], [9.254, 0.32, 23.215], [3.955, 2.064, 21.266], [9.154, 9.073, 14.794], [1.4, 3.506, 18.146], [2.219, 1.462, 18.179], [7.961, 2.066, 22.843], [10.621, 0.32, 21.74], [4.003, 3.812, 23.223], [9.996, 4.435, 14.15], [8.739, 2.355, 19.143], [6.483, 5.568, 21.453], [6.814, 3.82, 23.268], [1.562, 7.314, 23.268], [5.142, 7.247, 19.523], [9.254, 3.818, 23.208], [1.013, 10.378, 17.94], [3.955, 5.563, 21.266], [4.886, 3.536, 16.199], [1.237, 2.068, 21.458], [6.815, 7.319, 23.266], [6.378, 2.886, 15.042], [1.53, 7.951, 10.078], [10.452, 10.624, 19.599], [-0.073, 7.531, 12.628], [7.07, 10.864, 15.742], [4.841, 5.663, 14.834], [3.174, 3.83, 17.224], [8.312, 8.499, 16.374], [6.672, 5.918, 15.048], [2.777, 5.279, 14.467], [7.374, 1.279, 13.228], [3.687, 3.116, 14.516], [2.264, 9.057, 18.667], [3.916, 8.288, 14.314], [4.202, 9.534, 13.059], [0.837, 5.936, 14.665], [7.242, 9.089, 17.812], [0.34, 9.648, 14.774], [4.516, 7.747, 15.947], [3.649, 0.614, 13.725], [0.516, 3.5, 15.664], [7.567, 5.938, 12.06], [10.177, 2.068, 17.604]]}, "run_times": ["melt and quench of 2 cells with the learned potential PET-MAD, 64 runs (166 atoms): 3,304 to 5,383 s each on 4 vCPUs (AMD EPYC, Intel Xeon).", "r²SCAN relaxation, 123 runs (166 atoms): 114 to 1,283 s each on 16 vCPUs (AMD EPYC, Intel Xeon).", "HSE06 single point, 4 runs (166 atoms): 434 to 530 s each on 16 vCPUs (AMD EPYC)."]}